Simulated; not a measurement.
{"formula": "SrCO3", "space_group": "Pnma", "property": "Seebeck coefficient against doping and temperature", "of": {"carriers": "holes"}, "method": {"name": "Boltzmann equation at a constant relaxation time, on r²SCAN's bands with spin–orbit coupling", "program": "The DFT code and BoltzTraP2 26.3.1", "known_error": "In our only tests with gaps over 1 eV in r²SCAN, on three oxides and TiCoSb, whose gaps reach 2.2 eV, it fell short of all 14 measured coefficients, typically by a third. Our checks add no k-points between the lines that a note describes, so a value can occasionally be off by several times what they show, above all where many bands cross near an edge, as in a supercell."}, "notes": ["Each mass is that of one parabolic band with as many holes and the same conductivity or Seebeck coefficient.", "While one sign of carrier conducts, the coefficient depends on how the relaxation time changes with energy, and not on its length. The second set of values has scattering in proportion to the density of states, which in doped crystals missed measurements by more, nearly always falling short, and sometimes had the wrong sign.", "Doping only moves the Fermi level in the static crystal's bands, which is crude at 10²¹ per cm³. Phonon drag and polarons are left out, and whether the crystal can be so doped or so heated isn't calculated.", "The remaining notes are on the crystal's structure and ground state.", "The gap in r²SCAN is typically 20 to 30% too narrow, by our tests."], "caution": "Some of these results are doubtful; see the notes after them.", "structure": {"cell": {"a": 5.987, "b": 5.114, "c": 8.434}, "sites": [["Sr", "4c", 0.2434, 0.25, 0.0837], ["C", "4c", 0.087, 0.25, 0.7416], ["O", "4c", 0.0963, 0.25, 0.5894], ["O", "8d", 0.0876, 0.0321, 0.8183]], "relaxed_in": "r²SCAN", "starting_structure": "a measured one from the Crystallography Open Database"}, "values": {"net_doping_per_cm3": [1e+18, 1e+19, 1e+20, 1e+21], "seebeck_coefficient_microvolt_per_K": {"300 K": [705, 507, 310, 126], "600 K": [776, 577, 379, 184], "900 K": [811, 613, 415, 218]}, "seebeck_coefficient_with_scattering_by_density_of_states_microvolt_per_K": {"300 K": [669, 471, 276, 105], "600 K": [748, 549, 352, 160], "900 K": [785, 587, 388, 192]}, "seebeck_coefficient_by_axis_microvolt_per_K": {"a": {"300 K": [658, 459, 262, 92], "600 K": [792, 594, 399, 232], "900 K": [880, 682, 484, 298]}, "b": {"300 K": [708, 509, 312, 127], "600 K": [778, 580, 381, 187], "900 K": [812, 614, 416, 218]}, "c": {"300 K": [704, 506, 309, 125], "600 K": [771, 573, 375, 179], "900 K": [806, 608, 410, 212]}}, "conductivity_over_relaxation_time_1e18_per_ohm_m_s": {"300 K": [0.012, 0.12, 1.2, 11], "600 K": [0.01, 0.1, 1.0, 9.5], "900 K": [0.0087, 0.087, 0.87, 8.3]}, "conductivity_over_relaxation_time_by_axis_1e18_per_ohm_m_s": {"a": {"300 K": [0.00073, 0.0073, 0.069, 0.44], "600 K": [0.00052, 0.0052, 0.051, 0.47], "900 K": [0.00056, 0.0056, 0.056, 0.56]}, "b": {"300 K": [0.02, 0.2, 2.0, 18], "600 K": [0.017, 0.17, 1.7, 16], "900 K": [0.015, 0.15, 1.5, 14]}, "c": {"300 K": [0.015, 0.15, 1.4, 13], "600 K": [0.012, 0.12, 1.2, 11], "900 K": [0.01, 0.1, 1.0, 9.8]}}, "fermi_level_below_the_valence_band_top_eV": {"300 K": [-0.15, -0.09, -0.03, 0.05], "600 K": [-0.35, -0.23, -0.11, 0.02], "900 K": [-0.58, -0.4, -0.22, -0.02]}, "conductivity_mass_in_electron_masses": {"300 K": [2.4, 2.4, 2.4, 2.6], "600 K": [2.8, 2.8, 2.8, 3.0], "900 K": [3.2, 3.2, 3.2, 3.4]}, "seebeck_mass_in_electron_masses": {"300 K": [5.2, 5.1, 5.1, 4.8], "600 K": [4.4, 4.4, 4.4, 4.2], "900 K": [3.9, 3.9, 3.9, 3.7]}, "highest_power_factor_over_relaxation_time_1e10_W_per_m_K2_s": {"300 K": 18, "600 K": 32, "900 K": 39}, "doping_at_that_power_factor_per_cm3": {"300 K": 6e+20, "600 K": 1e+21, "900 K": 1e+21}, "seebeck_coefficient_at_that_power_factor_microvolt_per_K": {"300 K": 160, "600 K": 184, "900 K": 218}, "gap_of_these_bands_eV": 5.14}, "ground_state": {"method": "r²SCAN", "program": "dft", "energy_above_hull_meV_per_atom": 0, "magnetic_order": "none"}, "notes_on_the_results": {"notes": ["The bands have a gap of 5.14 eV, against a gap of 5.14 eV without spin–orbit coupling.", "Within 0.3 eV of their top, the valence bands have maxima at the zone-boundary point k = (0.5, 0, 0) (one valley, shared by 2 bands), at the zone-boundary point k = (0, 0, 0.5) (one valley, 0.14 eV lower), at a point near k = (0, 0, 0.31) (2 valleys, 0.20 eV lower) and at the zone-boundary point k = (0.5, 0, 0.5) (one valley, 0.27 eV lower). Here k is in the reciprocal axes of the conventional cell. Valleys with a barrier of under 15 meV between them count as one. Where two bands cross, the interpolation can make the crossing look like a valley.", "The sums count the calculated bands' states within 1.2 eV of the band edges, with BoltzTraP2's limit on the Fermi function's argument (fd._FD_XMAX) set to 60. For the second set, our script finds the mean squared velocity at each energy in bins of 0.005 meV, on up to eight randomly shifted k-meshes.", "BoltzTraP2 interpolated the bands from 270 k-points that symmetry leaves distinct, and misses further points near the edges by about 1 meV. The crystal's lattice planes lie up to 8.4 Å apart, so each k-point near a band edge was put on a line of 16 across the zone, at right angles to those planes. As a check, the sums were repeated with lines of half as many, and with a Fourier series that is smoother from one line to the next, each time with other random shifts. That changes the given tables of Seebeck coefficients and conductivities by 5% or less, with a coefficient's size taken as at least 86 μV/K and at most 500.", "The values without an axis are for grains of all orientations side by side. It can conduct under 5% as well along a as it does at best, so the coefficient there is of little use.", "The highest power factor is sought among the dopings of 10¹⁷ to 10²¹ per cm³ that give the coefficient the carriers' own sign, and leave the Fermi level within 0.5 eV of the gap. At 600 and 900 K it is still rising at one of those limits."]}, "run_times": {"this_property": ["r²SCAN+SOC single point with band energies, 3 runs (20 atoms, 36 k-points): from 19 s (bands at 39 k-points) to 2.5 min (bands at 177 k-points) on 16 vCPUs, summing to 3.5 min.", "BoltzTraP2, band interpolation and Boltzmann transport, 3 runs (20 atoms, 11 bands): from 23 s (270 irreducible k-points) to 28 s (141 irreducible k-points) on 4 vCPUs (AMD EPYC), summing to 75 s.", "BoltzTraP2, band interpolation and search for valleys (20 atoms, 11 bands, 99 irreducible k-points): 2 s on 4 vCPUs (Intel Xeon).", "Together these used 61 vCPU-minutes."]}}